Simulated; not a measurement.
{"subject": "Diffusion of one Zn adatom at a close-packed step of Ir(100)", "series": ["Adatoms at a close-packed step of Ir(100), in which the adatom changes", "Zn adatoms at a close-packed step of metals' fcc (100) faces, in which the substrate's metal changes"], "substrate": "The cell has Ir₈₀ and one adatom, in 10.84 × 12.42 Å at 84°, and is 23.5 Å high. It was cut from the fcc crystal (a = 3.834 Å in r²SCAN+rVV10), with close-packed rows along x, and its lowest 40 atoms are held. The slab is the vicinal (9 1 1) face, whose straight steps have no kinks and lie only four or five rows apart. The clean slab was relaxed in each semilocal method, also from one random shake, which found nothing lower by over 0.02 eV. No other reconstruction was tried, whatever the real face does.", "method": {"r²SCAN+rVV10": "Plane-wave PAW in the DFT code, with a cutoff of 570 eV (the middle of a smooth one), 3 × 3 k-points centred on Γ, Gaussian smearing of 0.15 eV extrapolated to zero, and a dipole correction. Sites and saddles were run without spin, unless a test of each found a lower magnetic state. Each site and saddle is converged to 0.03 eV/Å on DFT's own forces, and each saddle's DFT curvature along its path is negative or nearly zero, unless a doubt says otherwise. Forces had an SCF tolerance of 1e-6 eV an atom, which is looser than the default. Each energy had the default, and the program's search for lower electronic states.", "PBEsol": "Converged in the same way at its own lattice constant (-0.1%), with a cutoff of 420 eV. Its points began at r²SCAN+rVV10's, and it had no search of its own for other sites or paths.", "RPBE": "Converged in the same way at its own lattice constant (+1.4%), with a cutoff of 420 eV. Its points began at r²SCAN+rVV10's, and it had no search of its own for other sites or paths.", "search": "The learned potential PET-MAD-S v1.6.0 and then PET-OMAD-S v1.0.0, corrected to this case's 32 r²SCAN+rVV10 points, proposed the structures. From 23 unlike places it found 4 sites and traced 6 paths between sites, and 1 exchange with one surface atom, of which DFT followed the lowest if it came within about 0.6 eV of the hops. Every energy here is DFT's, but which sites a saddle joins, and the stability of each point in other directions, rest on that corrected potential. An exchange that DFT didn't follow can still end far below the adatom's lowest site.", "left_out": "The energies have no zero-point or thermal part, and no spin–orbit coupling. The cell is neutral, and the surface has no defects but those named."}, "known_errors": ["Against 5 measured barriers along steps, r²SCAN+rVV10's median error is 35% (0.27 eV), and against 10 measured Ehrlich–Schwoebel barriers it is 0.15 eV (120% of their mean size), with 0.68 eV the worst. PBEsol's are 39% and 136%, and RPBE's 30% and 98%. Always guessing the median measured value would err by 18% and 0.05 eV (44%), so both miss our marks. It was noticed afterwards that one measured descent probably counts from a trap at the step's brink. Counted so, r²SCAN+rVV10's median error falls to 0.10 eV (85%), which still misses. Real steps have kinks, at which descent can be easier. On flat faces, mostly of metals, r²SCAN+rVV10's barriers have a median error of 26% against 87 measurements, which misses our mark of 20%.", "Against 26 measured adsorption energies of metal atoms, nearly all on metals, r²SCAN+rVV10's median error is 26% (0.53 eV; always guessing the measured median gives 15%), and it binds too strongly in 21. That misses our mark of 10%.", "A harder search from other starts, begun on another potential, was made for 7 random cases of this sort (1 slower one had not ended, and may do worse). It changed none of 27 barriers by over 0.03 eV, and 1 more had a value in only one of the searches. Rearranged structures are only met by chance, and it met one over 0.1 eV below the usual search's lowest in none of those cases.", "In 4 random cases at steps, one more layer with a finer k-mesh and more vacuum changed barriers by a mean of 0.02 eV (4% of their mean size) and at most 0.05 eV, and adsorption energies by a mean of 0.01 eV (1% or less of their mean size) and at most 0.01 eV. It changed one case's Ehrlich–Schwoebel barriers by more, from +0.09 to -0.06 eV by a hop, and from -0.07 to -0.16 by exchange. Wider terraces weren't tried. "], "meanings": "An adsorption energy is from the clean slab and the free atom, and is negative where the atom binds. The terrace's hop runs along the step, between the first and second rows behind the edge's own. A barrier for descending counts from the lowest site at the brink, or from the terrace's if the brink has none. An Ehrlich–Schwoebel barrier is the descent's saddle less that of the terrace's hop. In an exchange the adatom takes the place of an atom of the edge, and pushes it out to the step's foot. Exchange on the terrace and along the foot isn't covered, though on some (100) faces it is the terrace's easier move.", "energies_eV": {"barrier for hopping on the terrace": {"r²SCAN+rVV10": 0.758, "PBEsol": 0.738, "RPBE": 0.582}, "barrier for hopping along the step's foot": {"r²SCAN+rVV10": 0.591, "PBEsol": 0.576, "RPBE": 0.474}, "barrier for descending by a hop": {"r²SCAN+rVV10": 0.979, "PBEsol": 0.934, "RPBE": 0.736}, "Ehrlich–Schwoebel barrier, by a hop": {"r²SCAN+rVV10": 0.269, "PBEsol": 0.222, "RPBE": 0.175}, "energy at the step's foot, from the terrace": {"r²SCAN+rVV10": -0.183, "PBEsol": -0.187, "RPBE": -0.116}, "adsorption energy at the step's foot": {"r²SCAN+rVV10": -3.278, "PBEsol": -3.082, "RPBE": -2.13}}, "agreement_between_methods": ["The barrier for hopping along the step's foot spans 0.117 eV among these 3 methods, or 21% of their mean size.", "The adsorption energy at the step's foot spans 1.148 eV among these 3 methods, or 41% of their mean size.", "They agree on the sign of each energy that more than one of them gives."], "rates_per_second": {"about": "At 25, 100, 250 and 400 °C, for crossing one copy of that saddle from the site that its barrier counts from, by transition-state theory with no tunnelling or recrossing. Every method takes r²SCAN+rVV10's prefactors, which treat the adatom alone, on a held slab, as a quantum harmonic oscillator. The prefactors haven't been checked against measurements, and an error of 0.1 eV in a barrier changes a rate 49-fold at 25 °C and 5.6-fold at 400 °C.", "hopping on the terrace": {"prefactor": "4.5e12, 4.4e12, 4.4e12, 4.4e12 (from vibrations of 4.2, 4.2 and 5.7 THz at the site, and 3.7 and 6.1 THz across the saddle)", "r²SCAN+rVV10": "6.9e-1, 2.6e2, 2.2e5, 9.3e6", "PBEsol": "1.5e0, 4.8e2, 3.4e5, 1.3e7", "RPBE": "6.5e2, 6.1e4, 1.1e7, 1.9e8", "fastest_over_slowest": "9.4e2, 2.4e2, 50, 21"}, "hopping along the step's foot": {"prefactor": "4.9e12, 4.9e12, 4.8e12, 4.8e12 (from vibrations of 3.7, 4.2 and 5.4 THz at the site, and 2.9 and 6.0 THz across the saddle)", "r²SCAN+rVV10": "5.0e2, 5.1e4, 9.8e6, 1.8e8", "PBEsol": "9.0e2, 8.1e4, 1.4e7, 2.3e8", "RPBE": "4.7e4, 1.9e6, 1.3e8, 1.4e9", "fastest_over_slowest": "95, 38, 13, 7.5"}, "descending by a hop": {"prefactor": "5.0e12, 4.9e12, 4.9e12, 4.9e12 (from vibrations of 4.0, 4.1 and 5.7 THz at the site, and 3.3 and 5.7 THz across the saddle)", "r²SCAN+rVV10": "1.4e-4, 3.0e-1, 1.8e3, 2.3e5", "PBEsol": "8.1e-4, 1.2e0, 4.9e3, 5.0e5", "RPBE": "1.8e0, 5.7e2, 4.0e5, 1.5e7", "fastest_over_slowest": "1.3e4, 1.9e3, 2.2e2, 66"}}, "sites_and_saddles_in_r²SCAN+rVV10": {"terrace site": {"nearest_neighbours_A": "1 Ir at 2.54, 3 Ir at 2.55", "distance_beyond_the_edge's_row_A": -4.02, "height_over_the_edge's_row_A": 1.74, "most_displaced_atom_of_the_slab": "Ir, by 0.05 Å", "adatom's_Bader_charge_e": 0.46, "adatom's_Hirshfeld_moment_muB": 0.0, "change_in_the_work_function_eV": -0.29, "atoms_around_the_adatom_A": "Zn 0.00 0.00 0.00; Ir 1.38 -1.12 -1.82; Ir -1.38 -1.12 -1.82; Ir 1.38 1.61 -1.42; Ir -1.38 1.61 -1.42; Ir 0.00 0.50 -3.42"}, "saddle on the terrace": {"energy_over_the_terrace_site_eV": 0.758, "nearest_neighbours_A": "1 Ir at 2.44, 1 Ir at 2.45", "distance_beyond_the_edge's_row_A": -4.01, "height_over_the_edge's_row_A": 2.09, "most_displaced_atom_of_the_slab": "Ir, by 0.06 Å", "adatom's_Bader_charge_e": 0.45, "adatom's_Hirshfeld_moment_muB": 0.0, "change_in_the_work_function_eV": -0.47, "adatom's_rough_share_of_the_motion_along_the_path": 0.99, "atoms_around_the_adatom_A": "Zn 0.00 0.00 0.00; Ir 0.00 -1.09 -2.19; Ir 0.00 1.68 -1.78; Ir -2.72 1.63 -1.79; Ir 2.72 1.63 -1.79; Ir 2.72 -1.05 -2.18; Ir -2.72 -1.05 -2.18; Ir 1.35 0.54 -3.78; Ir -1.36 0.54 -3.78"}, "site at the brink": {"energy_over_the_terrace_site_eV": 0.048, "nearest_neighbours_A": "3 Ir at 2.55, 1 Ir at 2.56", "distance_beyond_the_edge's_row_A": -1.29, "height_over_the_edge's_row_A": 1.7, "most_displaced_atom_of_the_slab": "Ir, by 0.05 Å", "adatom's_Bader_charge_e": 0.44, "adatom's_Hirshfeld_moment_muB": 0.0, "change_in_the_work_function_eV": -0.3, "atoms_around_the_adatom_A": "Zn 0.00 0.00 0.00; Ir 1.38 -1.15 -1.81; Ir 1.38 1.57 -1.47; Ir -1.38 -1.15 -1.81; Ir -1.38 1.57 -1.47; Ir 0.00 0.47 -3.43"}, "saddle of the descent by a hop": {"energy_over_the_terrace_site_eV": 1.027, "nearest_neighbours_A": "1 Ir at 2.46, 1 Ir at 2.47", "distance_beyond_the_edge's_row_A": 1.21, "height_over_the_edge's_row_A": 1.66, "most_displaced_atom_of_the_slab": "Ir, by 0.05 Å", "adatom's_Bader_charge_e": 0.41, "adatom's_Hirshfeld_moment_muB": 0.0, "change_in_the_work_function_eV": -0.45, "adatom's_rough_share_of_the_motion_along_the_path": 1.0, "atoms_around_the_adatom_A": "Zn 0.00 0.00 0.00; Ir -1.40 -0.93 -1.80; Ir 1.40 -0.93 -1.80; Ir 0.00 0.73 -3.26; Ir 0.00 -2.01 -3.78; Ir -2.72 0.73 -3.28; Ir 2.72 0.73 -3.28"}, "site at the step's foot": {"energy_over_the_terrace_site_eV": -0.183, "nearest_neighbours_A": "2 Ir at 2.58, 2 Ir at 2.60, 1 Ir at 2.74", "distance_beyond_the_edge's_row_A": 2.76, "height_over_the_edge's_row_A": -0.03, "most_displaced_atom_of_the_slab": "Ir, by 0.06 Å", "adatom's_Bader_charge_e": 0.51, "adatom's_Hirshfeld_moment_muB": 0.0, "change_in_the_work_function_eV": -0.16, "atoms_around_the_adatom_A": "Zn 0.00 0.00 0.00; Ir -1.40 -1.09 -1.87; Ir 1.40 -1.09 -1.87; Ir 1.37 1.59 -1.54; Ir -1.37 1.59 -1.54; Ir 0.00 -2.71 -0.36; Ir 0.00 0.54 -3.57; Ir -2.73 -2.75 -0.38; Ir 2.73 -2.75 -0.38"}, "saddle along the step's foot": {"energy_over_the_terrace_site_eV": 0.408, "nearest_neighbours_A": "1 Ir at 2.45, 1 Ir at 2.60, 2 Ir at 2.85", "distance_beyond_the_edge's_row_A": 2.54, "height_over_the_edge's_row_A": 0.32, "most_displaced_atom_of_the_slab": "Ir, by 0.15 Å", "adatom's_Bader_charge_e": 0.5, "adatom's_Hirshfeld_moment_muB": 0.0, "change_in_the_work_function_eV": -0.21, "adatom's_rough_share_of_the_motion_along_the_path": 0.98, "atoms_around_the_adatom_A": "Zn 0.00 0.00 0.00; Ir 0.00 -0.84 -2.30; Ir 0.00 1.84 -1.83; Ir -1.35 -2.42 -0.68; Ir 1.35 -2.42 -0.68; Ir -2.73 -0.79 -2.16; Ir 2.73 -0.79 -2.16; Ir -2.72 1.85 -1.87; Ir 2.72 1.85 -1.87; Ir -1.35 0.82 -3.89; Ir 1.36 0.82 -3.89"}}, "clean_surface": {"work_function_eV": {"r²SCAN+rVV10": 5.59, "PBEsol": 5.56, "RPBE": 5.28}}, "free_atom": {"moment_muB": {"r²SCAN+rVV10": 0.0, "PBEsol": 0.0, "RPBE": 0.0}}, "run_times": ["r²SCAN+rVV10 relaxation of a bulk metal in the DFT code (1 atoms): 12 s on 8 vCPUs (AMD EPYC).", "r²SCAN+rVV10 relaxation of a clean slab (80 atoms): 917 s on 16 vCPUs (AMD EPYC).", "search for sites and paths on the learned potential PET-MAD-S v1.6.0 (81 atoms): 285 s on 8 vCPUs (AMD EPYC).", "r²SCAN+rVV10 single points that steer the search in the DFT code, 6 runs (81 atoms): 11 to 22 s each on one H100.", "search for sites and paths on the learned potential PET-OMAD-S v1.0.0, corrected to the DFT points so far, 3 runs (81 atoms): 125 to 225 s each on 8 vCPUs (AMD EPYC, Intel Xeon).", "r²SCAN+rVV10 points that settle a minimum, and its search for lower states, in the DFT code, 3 runs (81 atoms): 53 to 60 s each on one H100.", "r²SCAN+rVV10 points that settle a saddle, and its search for lower states, in the DFT code, 3 runs (81 atoms): 60 to 73 s each on one H100.", "r²SCAN+rVV10 single point of a clean slab, with the search for lower states, in the DFT code (80 atoms): 865 s on 16 vCPUs (AMD EPYC).", "r²SCAN+rVV10 states of a free atom in the DFT code (1 atoms): 24 s on 8 vCPUs (AMD EPYC).", "r²SCAN+rVV10 single points for the adatom's vibrations in the DFT code, 6 runs (81 atoms): 27 to 30 s each on one H100.", "PBEsol relaxation of a bulk metal in the DFT code (1 atoms): 8 s on 8 vCPUs (AMD EPYC).", "PBEsol relaxation of a clean slab, 2 runs (80 atoms): 46 to 311 s each on 16 vCPUs (AMD EPYC).", "PBEsol single point of a clean slab, with the search for lower states, in the DFT code (80 atoms): 323 s on 16 vCPUs (AMD EPYC).", "PBEsol states of a free atom in the DFT code (1 atoms): 11 s on 8 vCPUs (AMD EPYC).", "PBEsol points that settle a minimum, and its search for lower states, in the DFT code, 3 runs (81 atoms): 26 to 38 s each on one H100.", "PBEsol points that settle a saddle, and its search for lower states, in the DFT code, 3 runs (81 atoms): 32 to 46 s each on one H100.", "RPBE relaxation of a bulk metal in the DFT code (1 atoms): 9 s on 8 vCPUs (AMD EPYC).", "RPBE relaxation of a clean slab, 2 runs (80 atoms): 50 to 303 s each on 16 vCPUs (AMD EPYC).", "RPBE single point of a clean slab, with the search for lower states, in the DFT code (80 atoms): 371 s on 16 vCPUs (AMD EPYC).", "RPBE states of a free atom in the DFT code (1 atoms): 7 s on 8 vCPUs (AMD EPYC).", "RPBE points that settle a minimum, and its search for lower states, in the DFT code, 3 runs (81 atoms): 34 to 37 s each on one H100.", "RPBE points that settle a saddle, and its search for lower states, in the DFT code, 3 runs (81 atoms): 33 to 42 s each on one H100."]}